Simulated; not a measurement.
{"formula": "C12H20S6", "space_group": "I4_1/a", "property": "refractive index and optical absorption", "method": {"name": "r²SCAN+rVV10 by independent particles, moved to HSE06's gap, without excitons, local fields, phonons or spin–orbit coupling", "program": "dft", "known_error": "In our tests on three crystals of molecules or rare-gas atoms the refractive index was 6 to 9% too high, partly because their relaxed cells are denser than the measured ones."}, "notes": ["The onsets rest on HSE06's gap, which is too narrow in such crystals, and leave out excitons, which lower a real edge and so take back much of that error, or reverse it. In our two tests, that gap lay 0.3 and 0.4 eV above the measured edge of absorption.", "Coordinates of k are in the reciprocal axes of the conventional cell.", "The remaining notes are on the crystal's structure and ground state.", "In a crystal of molecules, the gap in r²SCAN+rVV10 was typically 35 to 45% narrower than by G₀W₀ in our tests."], "structure": {"origin_choice": 2, "cell": {"a": 8.858, "c": 20.043}, "sites": [["C", "16f", 0.0971, 0.1206, 0.1746], ["C", "16f", 0.1401, 0.4754, 0.5644], ["C", "16f", 0.1792, 0.0091, 0.2209], ["H", "16f", 0.0612, 0.0445, 0.4069], ["H", "16f", 0.0926, 0.4549, 0.7482], ["H", "16f", 0.0757, 0.4128, 0.5272], ["H", "16f", 0.1436, 0.059, 0.6517], ["H", "16f", 0.1742, 0.5002, -0.0044], ["S", "8e", 0, 0.25, 0.0191], ["S", "16f", 0.0336, 0.9912, 0.8752]], "relaxed_in": "r²SCAN+rVV10", "starting_structure": "a measured one from the Crystallography Open Database"}, "values": {"refractive_index_at_long_wavelengths": 1.82, "electronic_permittivity": 3.31, "refractive_index_at_589_nm": 1.85, "birefringence_at_long_wavelengths": 0.005, "birefringence_at_589_nm": 0.003, "abbe_number": 35, "onset_of_direct_absorption_at_1_per_μm_eV": 4.76, "onset_above_band_gap_eV": 0.11, "onset_of_direct_absorption_at_10_per_μm_eV": 5.11, "direct_absorption_at_589_nm_per_μm": 0, "efficiency_of_an_ideal_solar_cell_0.5_μm_thick_by_direct_absorption_percent": 0.0}, "ground_state": {"method": "r²SCAN+rVV10", "program": "dft", "energy_above_hull_meV_per_atom": 104, "magnetic_order": "none"}, "notes_on_the_results": {"notes": ["Every transition is moved up by 0.98 eV, which makes the least direct gap 4.72 eV, as in HSE06. The band gap in HSE06 is 4.65 eV, and without phonons nothing is absorbed between the two.", "The transition across r²SCAN+rVV10's least direct gap, at a point near k = (0.14, 0.55, 0.03), is forbidden or nearly so: its Kane energy 2|p|²/m is under 0.01 eV. The first transition at that point whose mean Kane energy is 1 eV or more lies 1.35 eV higher.", "The polarisations' onsets lie close together: their spread, from where one reaches 1 per μm to where all do, is 0.02 eV.", "Up to 12 eV, the mean ε₂, smoothed by 0.1 eV, has peaks of 0.60 at 5.1 eV, 3.4 at 7.4 eV and 5.3 at 9.6 eV."]}, "run_times": {"this_property": ["HSE06 single point with band energies (76 atoms, 9 k-points, bands at 6 k-points): 25 s on 16 vCPUs (AMD EPYC).", "r²SCAN+rVV10 single point with independent-particle optics (76 atoms, 32 k-points, 291 bands, k·p interpolation between the k-points): 79 s on 16 vCPUs (Intel Xeon).", "r²SCAN+rVV10 single point with independent-particle optics (76 atoms, 32 k-points, 1 k-point for the optics, 116 empty bands): 32 s on 16 vCPUs (Intel Xeon).", "Together these used 36 vCPU-minutes."]}}